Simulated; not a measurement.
{"formula": "Cu2ZnSiSeS3", "space_group": "Cm", "property": "dielectric response", "method": {"name": "r²SCAN perturbation theory, at 0 K", "program": "dft"}, "notes": ["In our tests on crystals that have gaps under 1.5 eV and no Pb or Bi, the electronic permittivity was up to 40% off.", "Our six compounds of Cu had electronic permittivities 15 to 38% too high.", "The indices and the reflectance, at normal incidence, hold well below the gap and above the vibrations, and the polarisability is by Clausius and Mossotti's relation. A single permittivity is a mean over directions, and the single index and the reflectance follow from the mean electronic permittivity. The principal indices are listed lowest first, and the birefringence is their spread.", "Tensors have x along a and y in the plane of a and b, and a Born tensor is that of the atom at its site's listed position, with a row for each direction of the field. An element's sites are numbered in the structure's order.", "The listed frequencies are harmonic, at Γ and transverse, with each degenerate set given once. Stability away from Γ wasn't calculated.", "The static permittivity is for a cell that keeps its shape, so it leaves out any part from a piezoelectric strain.", "The remaining notes are on the crystal's structure and ground state.", "r²SCAN puts Cu's and Ag's filled d levels too high, so such a compound's gap is typically 0.6 to 1.1 eV too narrow, and can close."], "caution": "Some of these results are doubtful; see the notes after them.", "structure": {"cell": {"a": 7.52, "b": 7.457, "c": 6.494, "beta": 125}, "sites": [["Cu", "4b", 0, 0.2341, 0], ["Zn", "2a", 0.4942, 0, 0.4802], ["Si", "2a", 0.9834, 0, 0.4815], ["Se", "2a", 0.3543, 0, 0.7406], ["S", "2a", 0.8759, 0, 0.7255], ["S", "4b", 0.3677, 0.2673, 0.2394]], "relaxed_in": "r²SCAN", "starting_structure": "a calculated one from the Open Quantum Materials Database"}, "values": {"static_permittivity": 9.47, "electronic_permittivity": 7.1, "ionic_permittivity": 2.36, "refractive_index": 2.67, "principal_refractive_indices": [2.621, 2.653, 2.721], "birefringence": 0.1, "reflectance_below_the_gap": 0.206, "electronic_polarisability_Å3_per_formula_unit": 23.9, "static_permittivity_tensor": [[9.77, 0, 0.05], [0, 9.8, 0], [0.05, 0, 8.82]], "electronic_permittivity_tensor": [[7.05, 0, 0.06], [0, 6.87, 0], [0.06, 0, 7.39]], "born_charges_e": [{"site": "Cu", "mean": 0.67, "tensor": [[0.61, 0.09, 0.02], [-0.13, 0.74, -0.09], [0.03, -0.15, 0.67]]}, {"site": "Zn", "mean": 2.17, "tensor": [[2.44, 0, -0.05], [0, 2.42, 0], [0.03, 0, 1.64]]}, {"site": "Si", "mean": 2.92, "tensor": [[2.91, 0, 0.02], [0, 2.9, 0], [-0.06, 0, 2.97]]}, {"site": "Se", "mean": -1.44, "tensor": [[-2.13, 0, -0.24], [0, -0.86, 0], [-0.29, 0, -1.33]]}, {"site": "S1", "mean": -1.65, "tensor": [[-2.45, 0, 0.3], [0, -0.99, 0], [0.33, 0, -1.5]]}, {"site": "S2", "mean": -1.67, "tensor": [[-0.99, -0.04, -0.03], [0.01, -2.47, -0.29], [-0.04, -0.33, -1.55]]}], "infrared_active_frequencies_cm-1": [78, 79, 90, 109, 118, 118, 163, 182, 193, 216, 221, 274, 281, 285, 300, 309, 320, 339, 436, 464, 490], "permittivity_that_each_adds": [0.13, 0.08, 0.04, 0.0, 0.01, 0.02, 0.15, 0.31, 0.31, 0.06, 0.05, 0.08, 0.01, 0.18, 0.03, 0.06, 0.0, 0.06, 0.25, 0.28, 0.25], "other_optical_frequencies_cm-1": [], "highest_polar_longitudinal_frequency_cm-1": 515}, "ground_state": {"method": "r²SCAN", "program": "dft", "energy_above_hull_meV_per_atom": 10, "magnetic_order": "none"}, "notes_on_the_results": {"notes": ["The k-mesh may be coarse for the vibrations. It wasn't refined further, since a small error in their forces would change the static permittivity by under 4%.", "The least direct gap is only 1.44 eV in r²SCAN, whose gaps are usually too narrow, so the electronic permittivity and the figures that follow from it may be too large. In our tests r²SCAN's ε∞ was 7% above measurement in GaAs, but 29% in Cu₂O, whose band edge has d states.", "Of the 2.36 that the ions add to the mean permittivity, 0.31 comes from the vibration at 193 cm⁻¹ (kinetic energy 35% Zn, 21% Cu, 18% Se and 17% S), 0.31 from that at 182 cm⁻¹ (38% Se, 36% Cu and 14% Zn) and 0.28 from that at 464 cm⁻¹ (60% Si and 39% S). The lowest vibration that adds 0.1 or more is at 78 cm⁻¹ (45% Cu, 30% Zn, 14% Se and 11% S), and adds 0.13. The polar vibrations' mean frequency, weighted by what each adds and taken over inverse squares, is 177 cm⁻¹.", "The lowest optical vibration's kinetic energy is 45% Cu, 30% Zn, 14% Se and 11% S, and the highest one's 62% Si and 37% S."], "on_the_method": {"known_error": "In our tests against measurements, in r²SCAN, electronic permittivities over 5, in transition metals' compounds, were typically 16% too high (12 crystals), and static ones under 20 in those compounds were 13% off (10, mostly measured at room temperature)."}}, "run_times": {"this_property": ["r²SCAN DFPT Γ-point phonons, permittivity and Born charges with their ground state (8 atoms, 147 k-points, further k-points of its own for the field's response): 67 s on 16 vCPUs (AMD EPYC)."]}}